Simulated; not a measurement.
{"formula": "C22H15ClN2", "space_group": "P-1", "property": "spin–orbit splittings at the band edges", "method": {"name": "r²SCAN with spin–orbit coupling", "program": "dft", "known_error": "In our tests on 11 semiconductors with no atom heavier than tellurium, r²SCAN's split-off energies were typically 5% under the measured ones (in Carrier and Wei, arXiv:cond-mat/0403409), while its gaps are usually too narrow, and its spin splittings have had only one test against measurement (Sakano et al., arXiv:1205.3005)."}, "notes": ["The bands, and so the gap, were made self-consistent with spin–orbit coupling, with no atom moved.", "The crystal has an inversion, which with time reversal keeps every level twofold, so no band's spins are split.", "Coordinates of k are in the reciprocal axes of the conventional cell.", "The remaining notes are on the crystal's structure and ground state.", "In a crystal of molecules, the gap in r²SCAN+rVV10 was typically 35 to 45% narrower than by G₀W₀ in our tests."], "values": {"r²SCAN_gap_without_the_coupling_eV": 2.75, "r²SCAN_gap_with_the_coupling_eV": 2.75, "valence_top_at": "zone-boundary point k = (0.5, −0.5, 0.5)", "conduction_bottom_at": "near k = (0.21, 0.29, −0.5)", "valence_spin_splitting_meV": 0, "valence_spin_splitting_coefficient_α_eV_Å": 0, "conduction_spin_splitting_meV": 0, "conduction_spin_splitting_coefficient_α_eV_Å": 0}, "structure": {"cell": {"a": 8.442, "b": 10.098, "c": 10.643, "alpha": 110.88, "beta": 90.3, "gamma": 107.44}, "sites": [["C", "2i", 0.0012, 0.4625, 0.1885], ["C", "2i", 0.0325, 0.5799, 0.3127], ["C", "2i", 0.035, 0.9616, 0.1976], ["C", "2i", 0.0551, 0.8287, 0.7872], ["C", "2i", 0.0805, 0.9622, 0.7676], ["C", "2i", 0.0843, 0.2308, 0.1564], ["C", "2i", 0.1154, 0.3744, 0.1324], ["C", "2i", 0.1245, 0.2473, 0.5709], ["C", "2i", 0.1506, 0.5493, 0.8798], ["C", "2i", 0.1746, 0.0178, 0.1406], ["C", "2i", 0.1742, 0.6424, 0.4186], ["C", "2i", 0.1966, 0.1501, 0.1202], ["C", "2i", 0.2115, 0.4376, 0.7948], ["C", "2i", 0.2283, 0.5483, 0.4656], ["C", "2i", 0.2268, 0.6479, 0.0103], ["C", "2i", 0.2597, 0.7968, 0.4744], ["C", "2i", 0.2638, 0.2082, 0.5801], ["C", "2i", 0.3537, 0.3962, 0.8048], ["C", "2i", 0.3615, 0.6073, 0.568], ["C", "2i", 0.3807, 0.2823, 0.6987], ["C", "2i", 0.3914, 0.8556, 0.5777], ["C", "2i", 0.4415, 0.761, 0.6256], ["H", "2i", 0.0169, 0.8576, 0.2126], ["H", "2i", 0.0331, 0.1959, 0.4817], ["H", "2i", 0.1095, 0.3474, 0.0226], ["H", "2i", 0.1455, 0.7695, 0.7588], ["H", "2i", 0.1633, 0.4286, 0.4223], ["H", "2i", 0.1914, 1.0072, 0.726], ["H", "2i", 0.2445, 0.4459, 0.1742], ["H", "2i", 0.223, 0.8698, 0.4346], ["H", "2i", 0.2648, 0.9591, 0.1115], ["H", "2i", 0.2839, 0.121, 0.4934], ["H", "2i", 0.4024, 0.5333, 0.6035], ["H", "2i", 0.4419, 0.457, 0.8962], ["H", "2i", 0.4561, 0.9755, 0.6213], ["H", "2i", 0.4562, 0.193, 0.2935], ["H", "2i", 0.4915, 0.2512, 0.7063], ["N", "2i", 0.0968, 0.3595, 0.6776], ["N", "2i", 0.2911, 0.7278, 0.1191], ["Cl", "2i", 0.3719, 0.2147, 0.0461]], "relaxed_in": "r²SCAN+rVV10", "starting_structure": "a measured one from the Crystallography Open Database"}, "ground_state": {"method": "r²SCAN+rVV10", "program": "dft", "energy_above_hull_meV_per_atom": 237, "magnetic_order": "none"}, "notes_on_the_results": {"notes": ["Without the coupling, neither edge is a threefold level that lies clear of the other bands, so no split-off energy is given.", "The remaining notes are on the crystal's structure and ground state.", "Its volume ends 7% smaller than in the measured structure from which it began. The calculation leaves out thermal and zero-point expansion."]}, "run_times": {"this_property": ["r²SCAN single point, 2 runs (80 atoms): 18 s (12 k-points) and 28 s (60 k-points) on 16 vCPUs (Intel Xeon).", "r²SCAN single point with band energies, 3 runs (80 atoms, 12 k-points): from 23 s (bands at 30 k-points) to 68 s (bands at 84 k-points) on 16 vCPUs (Intel Xeon), summing to 2.1 min.", "r²SCAN+SOC single point with band energies (80 atoms, 12 k-points, with a search for the band edges over many further k-points): 40 s on 16 vCPUs (Intel Xeon).", "Together these used 56 vCPU-minutes."]}}